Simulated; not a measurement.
{"formula": "Y4C2TeSe", "space_group": "P-6m2", "property": "electric field gradients and quadrupole couplings", "method": {"name": "r²SCAN", "program": "dft", "known_error": "In our tests on 74 crystals, 83 quadrupole couplings of various elements lay typically 10% from the measured ones, and within 25% four times in five, though small ones can be far off."}, "notes": ["The gradients are for atoms at rest. Vzz is the tensor's principal value of largest size. A site's number counts its element's sites in the structure's order.", "Spin–orbit coupling is left out, which can move the gradients at and beside Te. In our tests it moved some heavy elements' by next to nothing, and Bi's in Bi₂Se₃ by over half."], "caution": "Some of these results are doubtful; see the notes after them.", "values": {"sites": {"Y1": {"Vzz_1e21_V_per_m2": 0.7, "asymmetry": 0.0}, "Y2": {"Vzz_1e21_V_per_m2": 1.5, "asymmetry": 0.0}, "C": {"Vzz_1e21_V_per_m2": 0.33, "asymmetry": 0.0, "Vzz_axis": "along c"}, "Te": {"Vzz_1e21_V_per_m2": 10.9, "asymmetry": 0.0}, "Se": {"Vzz_1e21_V_per_m2": 4.22, "asymmetry": 0.0}}}, "structure": {"cell": {"a": 3.806, "c": 13.626}, "sites": [["Y", "2g", 0, 0, 0.3554], ["Y", "2h", "1/3", "2/3", 0.1618], ["C", "2i", "2/3", "1/3", 0.258], ["Te", "1a", 0, 0, 0], ["Se", "1d", "1/3", "2/3", 0.5]], "relaxed_in": "r²SCAN", "starting_structure": "a calculated one from the Open Quantum Materials Database"}, "ground_state": {"method": "r²SCAN", "program": "dft", "energy_above_hull_meV_per_atom": 10, "magnetic_order": "none"}, "notes_on_the_results": {"notes": ["By Löwdin's projections, C's p orbital along the axis of Vzz holds 1.18 electrons, and the two across it 1.18 each on average. These counts move charge from anions to cations, so they compare only between sites with like neighbours, and to about 0.03 electron. In our tests an imbalance of under 0.2 electron followed the gradient poorly.", "At Y1, Y2, Te and Se, a coarser mesh of k-points may change the gradient by up to a quarter, or by 0.04 × 10²¹ V/m² where it is small."]}, "run_times": {"this_property": ["r²SCAN single point with electric field gradients (8 atoms, 2,904 k-points): 15 s on 16 vCPUs (AMD EPYC).", "r²SCAN single point with electric field gradients (8 atoms, 1,445 k-points): 24 s on 4 vCPUs (AMD EPYC).", "r²SCAN single point (8 atoms, 676 k-points): 23 s on 4 vCPUs (AMD EPYC).", "Together these used 7.1 vCPU-minutes."]}}